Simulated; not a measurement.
{"material": "amorphous Si₅₁H₄₉ at 1.760 g/cm³", "family": "covalent amorphous films", "design": {"base": "Si", "second": "H", "second_percent": 49, "third": null, "third_percent": 0, "fourth": null, "fourth_percent": 0, "packing": 87}, "nominal_atomic_percent": {"H": 49.0, "Si": 51.0}, "method": "One cell of this glass, which learned potentials quenched from the melt and DFT then relaxed. One cell's values scatter about the glass's. Springs hindered gas molecules from forming while it was hot, and where there is Si they also hinder any O from bonding to C or H. The density is an input. So fast a quench leaves far more dangling bonds than a real film has, and the composition may really crystallise or unmix. VASP then calculated the cells in r²SCAN+rVV10 at one k-point, without spin. A cell counts as relaxed if no force is over 0.15 eV/Å. A learned potential proposes how the ions follow a strain or a field, and directions in which it slides are pinned. That can leave one cell's modulus a fifth too high. The moduli are Voigt's averages, an upper bound. Neighbours are counted within 0.4 Å of the sum of their covalent radii but not across four-membered rings, and their means are over the atoms other than hydrogen. The mean bond length averages each kind of bond's median, and leaves out bonds to hydrogen. The formation energy is from the elements' crystals and molecules, whose runs had their own cutoff and k-meshes, with no correction. The electrons' responses are plain r²SCAN's. The spectrum is of independent electrons on a finer mesh, with the empty bands raised by HSE06's shift. The index is at 633 nm, from ε∞ in a finite field, with that spectrum's dispersion. A defect's absorption can pull a cell's index below √ε∞.", "check_against_measurements": {"summary": "Against measurements on deposited films, at their measured densities, this method's mean error, and its root-mean-square error in a change, were: Young's modulus 15% high and 31% (9 cases, and 4 with no value); index 31% high and 76% (10 cases, and 7 with no value); dielectric constant κ 4% low and 23% (13 cases, and 1 with no value). Over amorphous materials of all sorts, they were 1% high and 2% for 50 bond lengths, and 1% high and 13% for 53 coordination numbers. The index did no better than predicting no change. No formation energy or thermal conductivity was compared.", "properties": {"Young's modulus": {"bar": "missed, with an error in a change of 31%, against a bar of 22% and 143% for predicting no change", "least_change_taken_as_resolved": "37%"}, "dielectric constant κ": {"bar": "missed, with an error in a change of 23%, against a bar of 15% and 40% for predicting no change", "least_change_taken_as_resolved": "27%"}, "mean bond length": {"bar": "missed, with an error in a change of 2.7% among films, against a bar of 2% and 22% for predicting no change", "least_change_taken_as_resolved": "4%"}, "mean coordination number": {"bar": "missed, with an error in a change of 13% (15% among films), against a bar of 10% and 69% for predicting no change", "least_change_taken_as_resolved": "17%"}}, "failed": {"refractive index": "an error in a change of 76%, against a bar of 3.5% and 18% for predicting no change"}}, "atoms_in_the_cell": {"H": 74, "Si": 77}, "density_g_per_cm3": 1.76, "youngs_modulus_gpa": 51.359, "mean_coordination": 3.987, "mean_bond_length_angstrom": 2.344, "formation_energy_ev_per_atom": 0.162, "pressure_gpa": 1.38, "static_dielectric_constant": 8.436, "refractive_index": 2.951, "bulk_modulus_gpa": 35.328, "shear_modulus_gpa": 20.418, "electronic_dielectric_constant": 7.069, "hse06_gap_between_levels_at_gamma_ev": 1.158, "failures": [], "structure_from_the_learned_potential": {"cubic_cell_side_angstrom": 12.828, "positions_angstrom": {"H": [[11.952, 4.634, 1.624], [10.523, 3.051, 12.032], [5.497, 4.028, 9.404], [9.11, 1.912, 8.46], [6.347, 8.8, 6.559], [3.676, 11.204, 10.494], [1.541, 1.065, 7.728], [3.248, 7.911, 1.829], [2.096, 8.147, 7.504], [4.867, 8.666, 4.309], [5.095, 6.858, 6.042], [12.329, 2.119, 8.346], [0.52, 6.021, 12.54], [10.57, 1.239, 11.242], [0.77, 9.368, 6.028], [10.824, 12.375, 1.218], [9.577, 9.252, 2.69], [3.027, 7.11, 4.586], [8.165, 10.133, 4.568], [2.649, 9.387, 4.001], [10.283, 10.177, 0.551], [11.927, 11.397, 11.41], [7.318, 3.965, 11.091], [1.172, 9.582, 11.948], [7.654, 11.036, 11.885], [12.369, 0.898, 12.823], [9.959, 7.64, 4.571], [6.309, 10.234, 2.887], [12.512, 1.039, 6.312], [7.051, 1.371, 1.273], [11.212, 11.444, 4.133], [12.405, 4.307, 3.51], [8.22, 1.408, 11.305], [5.151, 5.939, 4.169], [5.135, 11.502, 4.146], [12.454, 7.526, 5.97], [11.935, 7.967, 12.312], [7.029, 0.607, 9.399], [0.827, 6.039, 3.079], [10.871, 2.168, 1.423], [10.223, 10.263, 7.067], [8.609, 2.767, 0.399], [0.041, 5.765, 10.191], [11.378, 9.553, 5.149], [2.313, 9.019, 9.984], [1.668, 1.338, 3.154], [2.32, 0.34, 11.195], [5.528, 10.409, 7.04], [12.604, 1.803, 10.689], [10.322, 0.563, 3.173], [2.877, 6.914, 8.913], [12.464, 1.623, 4.2], [12.603, 12.013, 9.198], [7.473, 2.923, 9.196], [0.935, 4.09, 5.527], [8.075, 9.238, 0.946], [12.767, 8.903, 8.154], [0.568, 11.312, 0.686], [11.696, 10.303, 2.448], [7.135, 7.315, 4.84], [6.999, 4.166, 5.676], [5.065, 7.608, 12.365], [5.596, 8.573, 1.336], [0.287, 7.515, 1.514], [1.168, 9.181, 1.623], [1.261, 5.961, 6.762], [4.358, 8.631, 7.94], [9.582, 7.948, 12.485], [4.341, 4.751, 7.472], [0.224, 8.409, 3.868], [7.358, 12.115, 3.475], [8.699, 8.628, 6.319], [0.869, 3.736, 12.311], [8.572, 11.554, 1.308]], "Si": [[3.012, 4.831, 11.02], [9.441, 12.623, 0.771], [4.051, 12.616, 8.453], [5.923, 0.603, 0.338], [9.483, 11.846, 9.565], [5.25, 5.403, 1.144], [10.865, 5.451, 1.027], [6.375, 1.948, 9.337], [6.351, 11.246, 12.557], [5.622, 10.028, 1.6], [10.177, 3.166, 5.355], [5.227, 1.948, 11.405], [4.486, 0.016, 4.121], [3.2, 9.051, 7.101], [8.129, 8.177, 12.744], [3.596, 11.047, 1.019], [1.412, 1.141, 6.248], [10.711, 9.438, 1.757], [0.286, 0.766, 3.17], [12.183, 8.88, 9.528], [4.014, 6.553, 9.79], [6.478, 7.391, 6.169], [10.828, 1.059, 6.15], [8.635, 1.824, 1.541], [10.266, 7.657, 8.941], [2.474, 11.243, 7.393], [2.534, 12.202, 5.301], [11.007, 5.73, 7.918], [4.884, 1.753, 7.478], [4.117, 0.398, 1.782], [7.445, 6.066, 0.68], [12.668, 6.117, 6.366], [7.4, 12.716, 6.514], [3.323, 1.05, 10.343], [0.934, 11.437, 3.785], [1.769, 5.175, 2.324], [4.939, 8.308, 11.056], [5.173, 4.686, 3.377], [7.204, 8.598, 10.626], [2.124, 3.208, 5.5], [4.303, 10.51, 11.651], [9.743, 6.17, 4.452], [10.414, 4.503, 11.767], [11.769, 7.572, 0.908], [12.809, 9.551, 4.786], [1.811, 6.539, 12.026], [12.292, 1.708, 1.236], [0.03, 2.754, 9.579], [3.126, 3.669, 3.429], [3.192, 6.603, 1.118], [3.492, 8.497, 4.842], [7.459, 5.942, 7.71], [3.082, 2.462, 1.38], [8.258, 6.742, 9.778], [9.336, 0.427, 11.368], [3.314, 3.412, 7.467], [0.994, 3.406, 0.934], [6.073, 11.423, 7.98], [5.449, 5.241, 8.555], [11.79, 4.777, 9.891], [8.155, 11.616, 4.624], [10.254, 12.525, 4.373], [7.812, 10.288, 9.102], [9.26, 4.999, 6.526], [4.34, 3.735, 12.614], [9.286, 0.587, 7.809], [8.198, 5.1, 11.47], [1.239, 8.535, 10.894], [11.68, 4.847, 4.684], [8.764, 3.205, 3.411], [9.248, 9.241, 7.556], [2.33, 3.095, 9.566], [8.967, 5.34, 2.389], [1.45, 10.625, 1.672], [6.71, 3.33, 4.471], [5.915, 1.364, 5.446], [11.681, 11.127, 9.962]]}}, "structure_relaxed_by_dft": {"cubic_cell_side_angstrom": 12.828, "positions_angstrom": {"H": [[12.044, 4.668, 1.619], [10.354, 2.928, 12.176], [5.652, 4.02, 9.528], [9.09, 1.771, 8.121], [6.341, 8.624, 6.931], [3.479, 11.099, 10.494], [0.268, 2.04, 6.809], [3.238, 7.924, 1.717], [1.852, 8.48, 7.41], [5.083, 8.922, 4.709], [5.108, 6.736, 6.131], [12.449, 1.577, 8.719], [0.545, 5.976, 12.426], [10.822, 1.146, 10.928], [12.433, 10.939, 6.763], [10.747, 12.598, 1.047], [9.478, 8.71, 2.696], [3.158, 7.461, 4.6], [8.021, 9.803, 4.549], [2.999, 9.77, 4.017], [10.506, 10.388, 1.287], [11.255, 10.812, 11.667], [7.283, 4.069, 11.161], [1.159, 9.508, 11.893], [7.453, 11.022, 11.714], [12.454, 0.85, 0.047], [10.321, 7.5, 4.724], [6.147, 10.077, 2.848], [12.126, 0.456, 6.176], [6.876, 1.232, 1.483], [11.009, 11.74, 3.131], [12.67, 4.132, 3.564], [8.517, 1.727, 10.933], [5.217, 6.04, 4.054], [4.917, 11.511, 4.179], [0.645, 6.861, 6.262], [11.789, 8.018, 12.133], [7.148, 0.604, 9.323], [0.902, 6.008, 2.96], [10.957, 2.252, 1.387], [10.267, 10.16, 7.117], [7.983, 2.887, 0.302], [0.004, 5.535, 10.197], [10.951, 10.23, 5.012], [2.337, 8.98, 9.902], [1.699, 1.546, 3.175], [2.596, 0.38, 11.303], [5.454, 10.312, 6.951], [0.047, 1.792, 11.054], [9.424, 0.642, 3.142], [3.025, 6.901, 8.628], [12.411, 1.706, 4.228], [12.596, 11.934, 10.016], [7.679, 2.961, 9.146], [1.982, 5.213, 5.275], [8.164, 9.438, 0.797], [12.717, 8.996, 8.093], [0.32, 10.638, 1.078], [11.734, 9.416, 3.135], [7.138, 7.399, 4.974], [7.029, 4.195, 5.597], [5.099, 7.515, 12.223], [5.526, 8.518, 1.165], [0.377, 7.601, 1.196], [1.362, 8.947, 2.445], [1.089, 4.736, 7.358], [4.047, 9.012, 8.116], [9.654, 8.104, 12.336], [4.709, 4.633, 7.386], [0.141, 8.987, 5.43], [7.146, 11.745, 3.38], [8.744, 8.54, 6.275], [0.873, 3.767, 12.18], [8.537, 11.706, 0.936]], "Si": [[3.102, 4.85, 10.876], [9.395, 0.014, 0.508], [4.166, 12.622, 8.427], [5.834, 0.572, 0.282], [9.465, 11.809, 9.429], [5.357, 5.515, 1.015], [10.961, 5.433, 0.955], [6.565, 1.985, 9.259], [6.222, 11.217, 12.514], [5.498, 9.955, 1.533], [10.21, 2.976, 5.22], [5.44, 2.03, 11.347], [4.356, 0.069, 4.124], [2.976, 9.43, 7.158], [8.211, 8.311, 12.661], [3.421, 10.935, 1.044], [1.573, 1.863, 6.144], [10.745, 9.154, 2.063], [0.338, 0.928, 3.21], [12.191, 8.831, 9.477], [4.11, 6.542, 9.582], [6.48, 7.296, 6.306], [10.717, 0.737, 5.837], [8.364, 1.919, 1.371], [10.349, 7.531, 8.895], [2.235, 11.628, 7.567], [2.402, 12.611, 5.455], [11.029, 5.541, 7.921], [5.05, 1.718, 7.453], [4.01, 0.34, 1.73], [7.576, 6.215, 0.689], [0.083, 5.522, 6.585], [7.363, 12.546, 6.331], [3.535, 1.056, 10.351], [0.871, 11.647, 3.97], [1.85, 5.165, 2.175], [4.947, 8.282, 10.952], [5.307, 4.805, 3.227], [7.221, 8.574, 10.538], [2.474, 3.807, 5.313], [4.155, 10.449, 11.644], [10.017, 6.054, 4.511], [10.411, 4.362, 11.785], [11.795, 7.59, 0.73], [12.378, 10.357, 5.401], [1.84, 6.492, 11.906], [12.354, 1.751, 1.223], [0.146, 2.505, 9.757], [3.331, 3.707, 3.207], [3.237, 6.63, 0.98], [3.622, 8.827, 4.983], [7.592, 5.811, 7.72], [3.169, 2.473, 1.208], [8.346, 6.707, 9.76], [9.451, 0.583, 11.086], [3.197, 3.013, 7.359], [1.068, 3.42, 0.791], [6.056, 11.325, 7.858], [5.577, 5.104, 8.505], [11.782, 4.507, 9.89], [8.024, 11.286, 4.488], [9.987, 12.376, 3.985], [7.81, 10.223, 8.989], [9.33, 4.824, 6.474], [4.474, 3.799, 12.5], [9.25, 0.397, 7.562], [8.254, 5.142, 11.509], [1.261, 8.489, 10.803], [11.859, 4.568, 4.73], [8.772, 3.219, 3.291], [9.289, 9.118, 7.528], [2.412, 3.024, 9.536], [9.109, 5.392, 2.394], [1.402, 10.382, 2.082], [6.735, 3.364, 4.384], [5.957, 1.342, 5.338], [11.504, 10.933, 10.191]]}}, "run_times": ["melt and quenches on learned NEPs in LAMMPS, and an anneal on PET-MAD-S 1.6, 6 runs (151 atoms): 4,436 to 7,321 s each on 4 vCPUs (AMD EPYC, Intel Xeon).", "r²SCAN+rVV10 relaxation in VASP, 6 runs (151 atoms): 380 to 1,554 s each on 16 vCPUs (AMD EPYC, Intel Xeon).", "r²SCAN response to a field in VASP, 4 runs (151 atoms): 523 to 1,270 s each on 16 vCPUs (AMD EPYC, Intel Xeon).", "r²SCAN+rVV10 force constants in VASP, 3 runs (151 atoms): 516 to 807 s each on 16 vCPUs (AMD EPYC).", "r²SCAN+rVV10 elastic constants in VASP, 6 runs (151 atoms): 769 to 1,863 s each on 16 vCPUs (AMD EPYC, Intel Xeon).", "HSE06 levels in VASP, 4 runs (151 atoms): 65 to 123 s each on 16 vCPUs (AMD EPYC, Intel Xeon).", "r²SCAN optical spectrum in VASP, 4 runs (151 atoms): 467 to 671 s each on 16 vCPUs (AMD EPYC).", "r²SCAN+rVV10 force constants in VASP, with no result: 685 s on 16 vCPUs (AMD EPYC)."]}